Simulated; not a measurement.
{"film": "Ru", "face": "Ru(10-11)", "precursor": "Ru(Me-amd)2(CO)2", "co_reactants": ["N2H4"], "abbreviations": {"HMe-amd": "N,N'-dimethylacetamidine, C4H10N2", "Me-amd": "N,N'-dimethylacetamidinate, C4H9N2"}, "about": "A calculated cycle of thermal atomic layer deposition (ALD), in growth on one face of the film itself, so it says nothing of nucleation on another material. Its values are calculated, and use a measurement only where they say so. The precursor and the process may never have been tried, and volatility wasn't calculated. * marks an adsorbed species, (g) a gas and (s) a solid. Formulas show which atoms are joined, and no multiple bonds.", "caveat": "In rev-vdW-DF2's tests of this slab with Cl, CO and an adatom, a finer k-mesh than the energies' moved an energy of adsorption by up to 0.02 eV (1.0%), a wider cell (where the site was the same) by 0.008 eV (0.4%), and more held layers by 0.09 eV (4.8%), where the percentages are of those energies' mean size.", "series": ["Thermal ALD on Ru(10-11) with N2H4, in which the metal's precursor changes", "Thermal ALD on Ru(10-11) from Ru(Me-amd)2(CO)2, in which the co-reactant changes", "Thermal ALD from Ru(Me-amd)2(CO)2 and N2H4, in which the film or its face changes"], "conditions": "Ru(Me-amd)2(CO)2 at 10 Pa for 2 s, then N2H4 at 100 Pa for 10 s, each followed by 5 s in vacuum.", "method": {"slab": "The slab was cut from the crystal at rev-vdW-DF2's lattice (a = 2.711, c = 4.276 Å), and is 6.5 Å thick, with its lowest 50% of atoms held. In rev-vdW-DF2 its surface energy is 10% above that of the lowest face that was tried, (0001).", "dft": "Plane-wave PAW DFT in our DFT code. Each adsorbed fragment and each step was calculated alone on a slab about 11 to 14 Å wide. Learned potentials proposed poses and paths, and rev-vdW-DF2 gave the structures and the adsorbates' harmonic vibrations. r²SCAN+rVV10, optB88-vdW and RPBE are single points on those. optB88-vdW is close kin to rev-vdW-DF2, so their agreement shows little. RPBE has no dispersion, and can leave a molecule unbound on those structures, which acts as a false barrier to its landing, so its kinetics means little for bulky precursors.", "network": "The steps were listed by rule: the loss of each ligand, the scissions of small fragments, chosen transfers of H and of ligands, and the ways to volatile products. A step outside that list may be faster. A metal complex or silane that any of our cycles doses is taken only in the pose in which it lands, even where a step makes it on the face. Some have a form that is lower by 0.2 to about 2 eV, so such a step can be far too slow. A larger ligand breaks down only by the one or two routes that a rough search with the learned potential PET-MAD found easiest, and takes H in one order. That choice matters: for one Ru precursor, adding other cycles' carbon fragments cut the growth 7 to 600 times, and the precursor's own deposition thousands of times.", "rates": "Harmonic transition-state theory, on the adsorbates' own modes less a saddle's lowest, with those under 50 cm⁻¹ raised to that, and ideal gases with their full entropy. There's no tunnelling, and equivalent paths count once. Diffusion and a molecule's landing in its adsorbed state are assumed to have no barrier. An atom joins or leaves a solid, with no barrier, as a bare adatom. On a flat face a lone one usually lies well above the solid, so the last ligand may leave more easily at a real step or island. A metal atom can also do so with one of the face's O, as at a kink, and in a further run with one halogen. Either can give etching, which may or may not be real. Where DFT's layers of a compound film's own elements, or of Al or Zn, gather into islands, atoms also pass straight between those and the solids, which can speed etching as well as growth, though a step's values are a lone adatom's. Other atoms first have to leave theirs.", "simulation": "Our own mean-field rate equations, with 15 sites a nm² and nothing fitted to measurements, ran from the clean face for up to 100 cycles. Residues can go on building up for thousands, so even a growth that isn't marked as still changing may later fall, or stop. By-products never return, one with a metal, Si or B but no C or H leaves no faster than its vapour pressure in that functional allows (where it isn't also a reactant, and the calculated solids and 100 Pa of O2 can make it up; RPBE's is often many powers of ten above the others', and can give false etching), and the face keeps its structure. In a cycle, residues stay on top and block the face, and a solid that their chemical potentials favour is only noted. The precursor was also run by itself, on the steps that all its cycles on this face share, and once more with its metal's carbides, nitrides, oxides and phosphides free to grow and one atomic layer of the film within reach. Any carbon of its own can also become graphite, with no barrier, in a third such run, and in no other. In those three its own O, and its N except on a nitride, are crowded as its other fragments are. No other solid has a surface of its own, so the model can miss the growth of an oxide that ends a real window. The cycles ended sooner only where they repeated exactly, or were very slow to integrate. Any others are marked as still changing if their deposit varied by over 5% plus 0.005 atoms a nm² in the last 30, unless they swing. A swing's mean can depend on the time steps. Bare foreign adatoms that are under 1e-20 a site name no solid, unless the face also holds islands of them, or bare carbon chains.", "crowding": "A fragment's binding weakens as in DFT's layers of it, or of one with the same two or more atoms other than H, and steeply beyond the densest, which a small cell can make too sharp for a large ligand. Any other, and NH3, is raised by the layer's spreading pressure times its van der Waals footprint, and if it's volatile by at most its binding. Any attraction in DFT's layers is left out, unless single atoms gather into islands. A gas with a calculated vapour pressure counts as volatile above 1e-4 Pa, a sharp switch that can itself start or stop the growth. Only this cycle's own layers lend their curves, so another cycle on this face may crowd the same fragment differently. A molecule that may lie on top of the layer takes almost no room, so one that evaporates slowly can pile up past a layer. A metal complex's saddle is raised as its reactants are, and any other by the mean of its two sides. There are no hydrogen bonds between unlike species, so NH3 and H2O are hindered too much. In 5678 of our rev-vdW-DF2 calculations of a fragment or a saddle in a layer of another, made after this rule was chosen, the mean rise was 0.52 eV, and 0.80 eV by this rule, whose mean error was 0.50 eV (77% of the rises' mean size). 40% of those layers were of O, CO, Cl or F, and 75% on pure metals. A full layer can jam, since a step's products need their whole size in it, which can give a false lack of growth. Growth can be very sensitive to those sizes: making one residue 7% smaller cut one cycle's a hundredfold, and giving fragments that differ only in H their own sizes, in place of one, moved some onsets by over 200 K, in several functionals alike. The model also assumes that H crowds only H, that bare metal atoms crowd only each other, that a co-reactant's own O, N, halogen, Si, B, Al or Zn species crowd only each other (but for O beside a halide or oxide precursor), and that all the rest crowd each other. In DFT's layers those groups do crowd each other. The assumption stands in for a real layer's defects and for reactions on top of it, so the groups' amounts can add up to more than a real face holds. One further run has a single group. Where a layer was calculated in two cells, and its lone fragment binds more strongly in the wider one than in the narrower, that gain is left out, as is any smaller repulsion."}, "checks_against_measurements": ["This model missed our pass mark against published processes (70% of each outcome right, and temperatures within 50 K, better than guessing their median and 75% in order). So did an earlier version, whose cases guided its changes. It ran at its own doses, on flat faces, and is fitted to no case, but wasn't built blind to any. Growth counted, self-limited or not, at any temperature that the paper tried, unless one foreign solid stayed favoured. The figures are rev-vdW-DF2's. Its new cases are too few for a pass. Of 6 processes that grew the metal, it grew it in 3, but all of those are just old cases with one more dose. In 6 that grew an oxide or a nitride, it grew no metal, but nothing else either. For 7 precursors, its temperatures of decomposition were a mean 219 K from the published ones (42% of the absolute temperature; +162 K with its sign), or 120 K (23%; +40 K) if their carbon can become graphite, against 85 K for guessing their median. Many of the published ones are only upper bounds, and one is disputed. On the old cases, which are no test of the changes, it grew the metal in 19 of the 24 that did (RPBE in 4, and rev-vdW-DF2 in 2 if every adsorbate crowds every other), and wrongly in 3 of the 11 that didn't. It was off by 78 K (16%; +58 K) in 18 lowest reported temperatures of growth, against 47 K for guessing, and by 267 K (50%; +255 K) in 8 of decomposition, or 126 K (24%; +37 K) with graphite, against 86 K. Temperatures outside 50 to 650 °C count as those ends, and without graphite 9 of the 15 precursors didn't decompose below 650 °C. Most of the processes that grew the metal burn the ligands of Ru, Rh or Ir, and none confirms the model's growth from a chloride, or of a silicide or an aluminide.", "The model also missed our pass mark on published processes for Co, Cu, Ni, Pt, W and four nitrides, with no silicide or aluminide among them. They were listed beforehand, but the model was then changed after runs on closely related cycles, and a few weren't calculated. In rev-vdW-DF2 it grew the metal in 13 of 15 that did (7 if every adsorbate crowds every other, and 4 in RPBE), though two of those were only a Cu precursor's own decomposition. The count stayed at 13 until more of nitrogen's steps were added, which made it 14, but that came after these results had been seen, so the gain is no test. It grew the metal in just 2 of 12 more that had been set aside as poorer tests. It grew a conducting nitride in 2 of 10 that did, and only from 450 °C. Of 28 that gave an oxide, another nitride or nothing, it wrongly grew the conductor in 11 (4 with that crowding), and nothing in 14. With O₂ or O₃ as the only co-reactant, all 12 processes of Co, Cu, Ni and W really gave oxides, but it gave the metal in 7. It was off by a mean 122 K (23% of the absolute temperature; +89 K with its sign) in 11 lowest reported temperatures of growth, most of all on the nitrides, against 79 K for guessing their median. In 11 temperatures of decomposition, many only bounds and none on Cu or Ni, it was off by 264 K (51%; +264 K), or 135 K (26%; +84 K) with graphite, against 66 K. Those figures count as 650 °C the 2 that didn't grow below that, and the 7 that didn't decompose (1 with graphite).", "Against the tabulated enthalpies of 26 whole reactions of 12 precursors (halides, carbonyls and RuO₄), for each molecule of precursor, the mean absolute error was 1.57 eV (47% of the mean size) in rev-vdW-DF2, 1.59 (47%) in r²SCAN+rVV10, 1.94 (57%) in optB88-vdW and 1.76 (52%) in RPBE. Every one was too far uphill in every method, so the methods' spread doesn't show this error. VASP repeated three of them in all but RPBE, and was a further 0.05 to 0.36 eV uphill (2% to 13% of the error). In rev-vdW-DF2, 93 differences between them of over 0.3 eV (5.1 on average) were 15% off, and 95% had the right sign. So rev-vdW-DF2 missed our pass mark (0.5 eV and 15%). For 3 that burn two precursors' ligands, the mean absolute error was 5.53 eV (8.9% of the mean size) in rev-vdW-DF2, 4.46 (7.1%) in r²SCAN+rVV10, 5.67 (9.1%) in optB88-vdW and 4.88 (7.8%) in RPBE. So rev-vdW-DF2 missed our pass mark (the same).", "Against 15 barriers of small molecules on Ru, Rh, Ir and NiAl, derived from measurements (three are those of functionals that match molecular beams, one of them RPBE), the mean absolute error was 0.41 eV (46% of the mean size) in rev-vdW-DF2, 0.50 (55%) in r²SCAN+rVV10, 0.35 (39%) in optB88-vdW and 0.16 (18%) in RPBE. On average rev-vdW-DF2 put the 7 from the gas 0.56 eV (77%) too low, the 5 splittings on the surface 0.29 eV (31%) too low and the 3 recombinations 0.28 eV (22%) too high. In rev-vdW-DF2, 29 differences between them of over 0.2 eV (0.87 on average) were 58% off, and 86% had the right sign. So rev-vdW-DF2 missed our pass mark (0.2 eV and 25%, with differences under 50% off and 85% right in sign). RPBE met it. Trends between faces are barely tested. No measured case had a halogen, a precursor or a large ligand, or was on Mo or a silicide.", "Against 9 binding energies of H, O and small molecules on Ru, Rh and Ir, derived from measurements, the mean absolute error was 0.33 eV (29% of the mean size) in rev-vdW-DF2, 0.49 (43%) in r²SCAN+rVV10, 0.33 (29%) in optB88-vdW and 0.29 (25%) in RPBE. In rev-vdW-DF2, all of them were too strong. RPBE's error is mostly that of NH₃ and two alkanes, which it binds too weakly or not at all. In rev-vdW-DF2, 7 differences between them of over 0.2 eV (0.61 on average) were 25% off, and 100% had the right sign. So rev-vdW-DF2 missed our pass mark (0.2 eV and 25%, with differences under 50% off and 85% right in sign). Trends between faces are barely tested. No measured case had a halogen, a precursor or a large ligand, or was on Mo or a compound."], "this_network": {"fragments": 89, "steps": {"with a saddle": 148, "with no saddle on their lowest proposed path": 3, "with an estimated top": 1}, "layers": 17}, "how_steps_are_given": "Each functional's list is the reaction energy and the barrier (electronic, in eV), and log10 of the rate constant per second at 200, 300 and 400 °C. All are for the bare face, and count from reactants that lie apart, so crowding changes them. A rate is the constant times each reactant's coverage, and a landing's is for one site at its dose's pressure. The bonds and the prefactor are rev-vdW-DF2's, and the prefactor goes with the electronic barrier at 300 °C. The lists of fastest steps rank only scissions, chosen transfers and desorption, and not additions or most other reverse steps, which may be faster.", "cycle": {"simulation": "rev-vdW-DF2's at 350 °C", "outcome": "self-limited growth", "its last cycle's balance for each Ru atom, to two figures, without traces but with side reactions, which an endless supply of gas can make huge": "Ru(Me-amd)2(CO)2(g) + 4700 N2H4(g) → Ru(s) + 8 HCN(g) + 2 CO(g) + 9400 H2(g) + 4700 N2(g)", "route": "One closed route along that cycle's net flows, for one unit of Ru. Others run beside it, so its net reaction needn't be the balance.", "net": {"reaction": "Ru(Me-amd)2(CO)2(g) + 2 N2H4(g) → Ru(s) + 8 HCN(g) + 2 CO(g) + 9 H2(g)", "electronic energy, and free energy at 200, 300 and 400 °C with each gas at 1 bar, in eV": {"rev-vdW-DF2": [14.25, 0.98, -1.23, -3.46], "r²SCAN+rVV10": [15.8, 2.54, 0.33, -1.9], "optB88-vdW": [13.59, 0.33, -1.88, -4.11], "RPBE": [11.77, -1.49, -3.71, -5.93]}, "agreement": "The functionals disagree on the sign at 300 °C, where they differ by up to 4.04 eV, or 226% of its mean size.", "by_other_methods": {"about": "Enthalpy at 298 K, partly from measurement. The gases and the solid's free atoms are in each method, in Gaussians, with rev-vdW-DF2's vibrations. The atoms condense by their elements' measured enthalpies of sublimation (CRC Handbook, 2000), and a compound forms from its elements in rev-vdW-DF2. It has no spin–orbit coupling, whose lowering of a heavy atom would put deposition further downhill. No rate or simulation uses it. Against the tabulated enthalpies of 12 reductions of gaseous halides and oxides by H₂, the mean absolute error was 0.46 eV (20% of the mean size) in ωB97M-V, 0.55 (23%) in ωB97M(2) and 0.35 (15%) in CCSD(T). So ωB97M-V missed our pass mark (0.5 eV and 15%). On the 26 reactions by which the slabs' methods were checked, the mean absolute error was 0.72 eV (21% of the mean size) in ωB97M-V, 0.85 (25%) in ωB97M(2) and 0.32 (9.4%) in CCSD(T). On the 3 that burn ligands, the mean absolute error was 1.68 eV (2.7% of the mean size) in ωB97M-V, 1.68 (2.7%) in ωB97M(2) and 0.32 (2.1%) in CCSD(T) (on the 1 that gave a value). No scored case had Rh or Ir.", "enthalpy_at_25_°C_eV": {"CCSD(T)": 9.28, "ωB97M-V": 10.04, "ωB97M(2)": 10.09}}}, "doses": [{"dose": "Ru(Me-amd)2(CO)2", "sum": "Ru(Me-amd)2(CO)2(g) → Ru(s) + 4 HCN(g) + 2 CO(g) + 7 H2(g) + 2 C2*", "steps": [{"step": "Ru(Me-amd)2(CO)2(g) → Ru(Me-amd)2(CO)2*", "rev-vdW-DF2": [-5.37, 0.0, 3.6, 3.6, 3.6], "r²SCAN+rVV10": [-6.16, 0.0, 3.6, 3.6, 3.6], "optB88-vdW": [-5.21, 0.0, 3.6, 3.6, 3.6], "RPBE": [-1.3, 0.0, 3.6, 3.5, 1.8]}, {"step": "Ru(Me-amd)2(CO)2* → Ru(Me-amd)2(CO)* + CO*", "note": "Its lowest proposed path had no saddle. Any further barrier is the height of a pose on that path over the lowest one.", "rev-vdW-DF2": [-0.94, 0.0, 13.0, 13.1, 13.1], "r²SCAN+rVV10": [-0.96, 0.0, 13.0, 13.1, 13.1], "optB88-vdW": [-0.87, 0.0, 13.0, 13.1, 13.1], "RPBE": [-1.05, 0.0, 13.0, 13.1, 13.1], "log10_prefactor": 13.1}, {"step": "Ru(Me-amd)2(CO)* → Ru(Me-amd)2* + CO*", "rev-vdW-DF2": [-0.59, 0.25, 10.6, 11.1, 11.4], "r²SCAN+rVV10": [-0.57, 0.25, 10.6, 11.1, 11.4], "optB88-vdW": [-0.44, 0.26, 10.6, 11.0, 11.4], "RPBE": [-0.38, 0.22, 10.9, 11.3, 11.6], "bonds_at_the_saddle": "Ru–C 2.80 Å", "log10_prefactor": 13.3}, {"step": "Ru(Me-amd)2* → Ru(CH3NC(CH3)NCH2)(Me-amd)* + H*", "rev-vdW-DF2": [-0.36, 0.68, 7.2, 8.2, 9.0], "r²SCAN+rVV10": [-0.44, 0.68, 7.2, 8.2, 9.0], "optB88-vdW": [-0.24, 0.75, 6.5, 7.6, 8.5], "RPBE": [-0.21, 0.77, 6.2, 7.4, 8.3], "bonds_at_the_saddle": "C–H 1.54 Å", "log10_prefactor": 14.2}, {"step": "Ru(CH3NC(CH3)NCH2)(Me-amd)* → Ru(Me-amd)* + CH3NC(CH3)NCH2*", "rev-vdW-DF2": [0.07, 1.18, 2.1, 4.3, 5.9], "r²SCAN+rVV10": [0.06, 1.28, 1.1, 3.5, 5.2], "optB88-vdW": [0.03, 1.09, 3.1, 5.1, 6.6], "RPBE": [-0.27, 0.91, 5.0, 6.8, 8.0], "bonds_at_the_saddle": "Ru–N 3.27 Å", "log10_prefactor": 14.7}, {"step": "Ru(Me-amd)* → Ru(CH3NC(CH2)NCH3)* + H*", "rev-vdW-DF2": [-0.35, 0.37, 10.3, 10.8, 11.1], "r²SCAN+rVV10": [-0.39, 0.39, 10.1, 10.6, 11.0], "optB88-vdW": [0.43, 9.7, 10.3, 10.7], "RPBE": [-0.34, 0.39, 10.2, 10.7, 11.0], "bonds_at_the_saddle": "C–H 1.45 Å", "log10_prefactor": 14.1}, {"step": "Ru(CH3NC(CH2)NCH3)* → Ru* + CH3NC(CH2)NCH3*", "rev-vdW-DF2": [-0.17, 0.76, 5.3, 6.7, 7.6], "r²SCAN+rVV10": [-0.16, 0.8, 4.8, 6.3, 7.3], "optB88-vdW": [-0.11, 0.8, 4.8, 6.3, 7.3], "RPBE": [-0.09, 0.89, 3.9, 5.5, 6.6], "bonds_at_the_saddle": "Ru–N 2.61 Å", "log10_prefactor": 13.3}, {"step": "CH3NC(CH2)NCH3* → CH3NC(CH2)NCH2* + H*", "rev-vdW-DF2": [-0.21, 0.6, 7.8, 8.7, 9.3], "r²SCAN+rVV10": [-0.27, 0.56, 8.2, 9.0, 9.6], "optB88-vdW": [-0.15, 0.7, 6.7, 7.8, 8.6], "RPBE": [-0.12, 0.73, 6.5, 7.6, 8.4], "bonds_at_the_saddle": "C–H 1.52 Å", "log10_prefactor": 14.0}, {"step": "CH3NC(CH2)NCH2* → CH3NC(CH2)NCH* + H*", "rev-vdW-DF2": [-0.29, 0.47, 9.6, 10.2, 10.7], "r²SCAN+rVV10": [-0.44, 0.42, 10.1, 10.6, 11.0], "optB88-vdW": [-0.18, 0.56, 8.6, 9.4, 10.0], "RPBE": [-0.23, 0.55, 8.6, 9.4, 10.0], "bonds_at_the_saddle": "C–H 1.66 Å", "log10_prefactor": 14.3}, {"step": "CH3NC(CH3)NCH2* → CH3NC(CH3)NCH* + H*", "rev-vdW-DF2": [-0.56, 0.24, 11.1, 11.4, 11.7], "r²SCAN+rVV10": [-0.62, 0.26, 11.0, 11.3, 11.6], "optB88-vdW": [-0.52, 0.27, 10.8, 11.2, 11.5], "RPBE": [-0.54, 0.25, 11.1, 11.4, 11.6], "bonds_at_the_saddle": "C–H 1.56 Å", "log10_prefactor": 13.6}, {"step": "CH3NC(CH2)NCH* → CH3NCCH2* + HCN*", "rev-vdW-DF2": [-0.98, 0.51, 8.6, 9.5, 10.1], "r²SCAN+rVV10": [-0.99, 0.63, 7.4, 8.5, 9.3], "optB88-vdW": [-0.99, 0.51, 8.7, 9.5, 10.2], "RPBE": [-0.98, 0.52, 8.6, 9.5, 10.1], "bonds_at_the_saddle": "N–C 1.83 Å", "log10_prefactor": 14.0}, {"step": "CH3NC(CH3)NCH* → CH3CNCH3* + HCN*", "rev-vdW-DF2": [-0.47, 0.59, 6.9, 7.9, 8.6], "r²SCAN+rVV10": [-0.55, 0.57, 7.1, 8.1, 8.7], "optB88-vdW": [-0.42, 0.65, 6.3, 7.3, 8.1], "RPBE": [-0.24, 0.83, 4.3, 5.7, 6.8], "bonds_at_the_saddle": "N–C 1.92 Å", "log10_prefactor": 13.1}, {"step": "CH3CNCH3* → CH3NCCH2* + H*", "rev-vdW-DF2": [-0.29, 0.42, 9.5, 10.1, 10.5], "r²SCAN+rVV10": [-0.4, 0.39, 9.9, 10.4, 10.8], "optB88-vdW": [-0.2, 0.51, 8.6, 9.3, 9.9], "RPBE": [-0.13, 0.53, 8.4, 9.2, 9.7], "bonds_at_the_saddle": "C–H 1.58 Å", "log10_prefactor": 13.8}, {"step": "CH3NCCH2* → CH3NCCH* + H*", "times": "2", "rev-vdW-DF2": [-0.29, 0.45, 9.8, 10.4, 10.8], "r²SCAN+rVV10": [-0.4, 0.45, 9.8, 10.4, 10.8], "optB88-vdW": [-0.14, 0.56, 8.6, 9.4, 10.0], "RPBE": [-0.2, 0.51, 9.2, 9.9, 10.4], "bonds_at_the_saddle": "C–H 1.57 Å", "log10_prefactor": 14.4}, {"step": "CH3NCCH* → CH2NCCH* + H*", "times": "2", "rev-vdW-DF2": [-0.01, 0.74, 6.0, 7.1, 8.0], "r²SCAN+rVV10": [-0.06, 0.73, 6.1, 7.2, 8.0], "optB88-vdW": [0.05, 0.8, 5.4, 6.6, 7.5], "RPBE": [0.15, 0.87, 4.6, 6.0, 7.0], "bonds_at_the_saddle": "C–H 1.53 Å", "log10_prefactor": 13.6}, {"step": "CH2NCCH* → CHCNCH* + H*", "times": "2", "rev-vdW-DF2": [0.11, 0.74, 7.0, 8.1, 8.9], "r²SCAN+rVV10": [0.0, 0.72, 7.2, 8.3, 9.1], "optB88-vdW": [0.18, 0.77, 6.6, 7.8, 8.6], "RPBE": [0.17, 0.72, 7.1, 8.2, 9.0], "bonds_at_the_saddle": "C–H 1.58 Å", "log10_prefactor": 14.6}, {"step": "CHCNCH* → CHNC* + CH*", "times": "2", "rev-vdW-DF2": [-0.91, 0.69, 6.1, 7.4, 8.2], "r²SCAN+rVV10": [-1.01, 0.7, 6.0, 7.3, 8.2], "optB88-vdW": [-0.78, 0.78, 5.2, 6.6, 7.6], "RPBE": [-0.79, 0.66, 6.4, 7.6, 8.5], "bonds_at_the_saddle": "C–C 1.84 Å", "log10_prefactor": 13.4}, {"step": "CHNC* → CN* + CH*", "times": "2", "rev-vdW-DF2": [-1.52, 0.33, 9.9, 10.5, 10.9], "r²SCAN+rVV10": [-1.68, 0.32, 10.0, 10.6, 11.0], "optB88-vdW": [-1.51, 0.32, 10.0, 10.6, 11.0], "RPBE": [-1.55, 0.3, 10.3, 10.8, 11.2], "bonds_at_the_saddle": "N–C 1.83 Å", "log10_prefactor": 13.4}, {"step": "CO* → CO(g)", "times": "2", "rev-vdW-DF2": [2.19, 2.19, -6.9, -2.9, -0.2], "r²SCAN+rVV10": [2.37, 2.37, -8.8, -4.5, -1.5], "optB88-vdW": [2.07, 2.07, -5.6, -1.8, 0.7], "RPBE": [1.63, 1.63, -0.9, 2.0, 4.0], "log10_prefactor": 16.3}, {"step": "CH* → C* + H*", "times": "2", "rev-vdW-DF2": [-0.12, 0.9, 5.1, 6.6, 7.6], "r²SCAN+rVV10": [-0.23, 0.88, 5.3, 6.8, 7.8], "optB88-vdW": [-0.03, 1.01, 4.0, 5.7, 6.8], "RPBE": [-0.03, 0.97, 4.4, 6.0, 7.1], "bonds_at_the_saddle": "C–H 1.47 Å", "log10_prefactor": 14.5}, {"step": "CH* + C* → CHC*", "times": "2", "rev-vdW-DF2": [1.05, 1.58, -3.8, -0.8, 1.3], "r²SCAN+rVV10": [1.2, 1.72, -5.2, -2.0, 0.2], "optB88-vdW": [0.97, 1.55, -3.5, -0.6, 1.4], "RPBE": [0.96, 1.52, -3.1, -0.3, 1.7], "bonds_at_the_saddle": "C–C 1.92 Å", "log10_prefactor": 13.1}, {"step": "CHC* → C2* + H*", "times": "2", "rev-vdW-DF2": [0.4, 1.44, -0.4, 2.0, 3.7], "r²SCAN+rVV10": [1.44, -0.4, 2.0, 3.7], "optB88-vdW": [0.47, 1.51, -1.2, 1.3, 3.1], "RPBE": [0.49, 1.49, -1.0, 1.5, 3.3], "bonds_at_the_saddle": "C–H 1.46 Å", "log10_prefactor": 14.6}, {"step": "CN* + H* → HCN*", "times": "2", "rev-vdW-DF2": [0.34, 0.84, 4.1, 5.6, 6.8], "r²SCAN+rVV10": [0.49, 0.92, 3.2, 5.0, 6.2], "optB88-vdW": [0.28, 0.84, 4.1, 5.7, 6.8], "RPBE": [0.34, 0.85, 4.0, 5.6, 6.7], "bonds_at_the_saddle": "C–H 1.44 Å", "log10_prefactor": 13.0}, {"step": "HCN* → HCN(g)", "times": "4", "rev-vdW-DF2": [2.44, 2.44, -8.7, -4.2, -1.1], "r²SCAN+rVV10": [2.66, 2.66, -11.1, -6.2, -2.8], "optB88-vdW": [2.3, 2.3, -7.2, -3.0, 0.0], "RPBE": [1.6, 1.6, 0.3, 3.2, 5.2], "log10_prefactor": 17.2}, {"step": "2 H* → H2*, with no saddle by assumption", "times": "7", "note": "Many starts of H2* fell apart as they relaxed on the learned potential PET-MAD, so the simulation lets it split and rejoin with no saddle, beside any path that has one. DFT didn't test that.", "reaction_energy_eV": {"rev-vdW-DF2": 0.81, "r²SCAN+rVV10": 0.92, "optB88-vdW": 0.74, "RPBE": 0.74}}, {"step": "H2* → H2(g)", "times": "7", "rev-vdW-DF2": [0.53, 0.53, 9.0, 9.9, 10.5], "r²SCAN+rVV10": [0.68, 0.68, 7.4, 8.6, 9.4], "optB88-vdW": [0.47, 0.47, 9.6, 10.4, 10.9], "RPBE": [0.32, 0.32, 11.3, 11.8, 12.1], "log10_prefactor": 14.6}, {"step": "Ru* → Ru(s)", "reaction_energy_eV": {"rev-vdW-DF2": -0.82, "r²SCAN+rVV10": -0.86, "optB88-vdW": -0.75, "RPBE": -0.7}}]}, {"dose": "N2H4", "sum": "2 N2H4(g) + 2 C2* → 4 HCN(g) + 2 H2(g)", "steps": [{"step": "N2H4(g) → N2H4*", "times": "2", "rev-vdW-DF2": [-1.83, 0.0, 5.2, 5.1, 5.1], "r²SCAN+rVV10": [-2.01, 0.0, 5.2, 5.1, 5.1], "optB88-vdW": [-1.8, 0.0, 5.2, 5.1, 5.1], "RPBE": [-0.96, 0.0, 5.2, 5.1, 5.1]}, {"step": "N2H4* → 2 NH2*", "times": "2", "rev-vdW-DF2": [-2.09, 0.37, 10.0, 10.5, 10.9], "r²SCAN+rVV10": [-2.21, 0.44, 9.2, 9.9, 10.4], "optB88-vdW": [-2.13, 0.34, 10.2, 10.8, 11.1], "RPBE": [-2.0, 0.43, 9.3, 10.0, 10.5], "bonds_at_the_saddle": "N–N 1.82 Å", "log10_prefactor": 13.8}, {"step": "NH2* → NH* + H*", "times": "4", "rev-vdW-DF2": [-0.64, 0.71, 7.3, 8.4, 9.1], "r²SCAN+rVV10": [-0.74, 0.71, 7.3, 8.3, 9.1], "optB88-vdW": [-0.54, 0.81, 6.3, 7.5, 8.4], "RPBE": [-0.46, 0.83, 6.0, 7.3, 8.2], "bonds_at_the_saddle": "N–H 1.40 Å", "log10_prefactor": 14.6}, {"step": "NH* → H* + N*", "times": "4", "rev-vdW-DF2": [-0.03, 1.23, 1.7, 3.8, 5.2], "r²SCAN+rVV10": [-0.09, 1.28, 1.2, 3.3, 4.8], "optB88-vdW": [0.03, 1.25, 1.4, 3.5, 5.0], "RPBE": [-0.01, 1.16, 2.4, 4.4, 5.7], "bonds_at_the_saddle": "N–H 1.52 Å", "log10_prefactor": 14.5}, {"step": "C2* + H* → CHC*", "times": "2", "rev-vdW-DF2": [-0.4, 1.03, 2.8, 4.6, 6.0], "r²SCAN+rVV10": [1.13, 1.7, 3.8, 5.3], "optB88-vdW": [-0.47, 1.04, 2.6, 4.5, 5.9], "RPBE": [-0.49, 1.01, 3.0, 4.9, 6.2], "bonds_at_the_saddle": "C–H 1.46 Å", "log10_prefactor": 13.7}, {"step": "CHC* → CH* + C*", "times": "2", "rev-vdW-DF2": [-1.05, 0.52, 7.7, 8.6, 9.2], "r²SCAN+rVV10": [-1.2, 0.52, 7.7, 8.6, 9.2], "optB88-vdW": [-0.97, 0.58, 7.0, 8.1, 8.8], "RPBE": [-0.96, 0.55, 7.3, 8.3, 9.0], "bonds_at_the_saddle": "C–C 1.92 Å", "log10_prefactor": 13.2}, {"step": "CH* + N* → HCN*", "times": "2", "rev-vdW-DF2": [1.16, 2.01, -8.3, -4.5, -1.9], "r²SCAN+rVV10": [1.3, 2.12, -9.5, -5.6, -2.8], "optB88-vdW": [1.06, 1.98, -7.9, -4.2, -1.7], "RPBE": [1.1, 1.97, -7.9, -4.2, -1.6], "bonds_at_the_saddle": "C–N 1.80 Å", "log10_prefactor": 13.1}, {"step": "C* + N* → CN*", "times": "2", "rev-vdW-DF2": [0.94, 2.12, -9.3, -5.4, -2.7], "r²SCAN+rVV10": [1.04, 2.25, -10.7, -6.6, -3.6], "optB88-vdW": [0.81, 2.11, -9.2, -5.3, -2.6], "RPBE": [0.79, 2.06, -8.7, -4.9, -2.2], "bonds_at_the_saddle": "C–N 1.76 Å", "log10_prefactor": 13.2}, {"step": "CN* + H* → HCN*", "times": "2", "values": "as above"}, {"step": "HCN* → HCN(g)", "times": "4", "values": "as above"}, {"step": "2 H* → H2*, with no saddle by assumption", "times": "2", "values": "as above"}, {"step": "H2* → H2(g)", "times": "2", "values": "as above"}]}]}, "competing_reactions": {"fastest_steps_of_each_reactant_and_ligand": {"Ru(Me-amd)2(CO)2*": [{"step": "Ru(Me-amd)2(CO)2* → Ru(Me-amd)2(CO)* + CO*", "values": "as above"}, {"step": "Ru(Me-amd)2(CO)2* → Ru(CH3NC(CH2)NCH3)(Me-amd)(CO)2* + H*", "rev-vdW-DF2": [-0.53, 11.3, 11.6, 11.9], "r²SCAN+rVV10": [-0.73, 0.27, 11.7, 12.0, 12.2], "optB88-vdW": [-0.32, 0.41, 10.2, 10.7, 11.1], "RPBE": [-0.1, 0.39, 10.4, 10.9, 11.3], "bonds_at_the_saddle": "C–H 1.40 Å", "log10_prefactor": 14.4}, {"step": "Ru(Me-amd)2(CO)2* → Ru(Me-amd)(CO)2* + Me-amd*", "rev-vdW-DF2": [-1.23, 0.22, 11.0, 11.4, 11.7], "r²SCAN+rVV10": [-1.27, 0.21, 11.2, 11.5, 11.8], "optB88-vdW": [-1.12, 0.23, 11.0, 11.4, 11.7], "RPBE": [-1.43, 0.18, 11.5, 11.8, 12.0], "bonds_at_the_saddle": "Ru–N 2.71 Å", "log10_prefactor": 13.4}, {"step": "Ru(Me-amd)2(CO)2* → Ru(Me-amd)2(CO)2(g)", "rev-vdW-DF2": [5.37, 5.37, -32.7, -22.6, -15.6], "r²SCAN+rVV10": [6.16, 6.16, -41.1, -29.6, -21.5], "optB88-vdW": [5.21, 5.21, -31.0, -21.2, -14.4], "RPBE": [1.3, 1.3, 10.7, 13.1, 13.1], "log10_prefactor": 24.6}], "N2H4*": [{"step": "N2H4* → 2 NH2*", "values": "as above"}, {"step": "N2H4* → NH2NH* + H*", "rev-vdW-DF2": [-0.89, 0.73, 7.2, 8.2, 8.9], "r²SCAN+rVV10": [-1.0, 0.77, 6.7, 7.8, 8.6], "optB88-vdW": [-0.81, 0.78, 6.6, 7.8, 8.5], "RPBE": [-0.71, 0.85, 5.9, 7.2, 8.1], "bonds_at_the_saddle": "N–H 1.46 Å", "log10_prefactor": 14.6}, {"step": "Me-amd* + N2H4* → HMe-amd* + NH2NH*", "rev-vdW-DF2": [-0.4, 0.7, 6.2, 7.2, 8.0], "r²SCAN+rVV10": [-0.44, 0.74, 5.7, 6.9, 7.6], "optB88-vdW": [-0.38, 0.69, 6.3, 7.3, 8.0], "RPBE": [-0.35, 0.84, 4.7, 6.0, 6.9], "bonds_at_the_saddle": "N–H 1.31 Å, N–H 1.30 Å", "log10_prefactor": 13.4}, {"step": "N2H4* → N2H4(g)", "rev-vdW-DF2": [1.83, 1.83, -1.5, 1.7, 3.9], "r²SCAN+rVV10": [2.01, 2.01, -3.4, 0.1, 2.6], "optB88-vdW": [1.8, 1.8, -1.2, 2.0, 4.2], "RPBE": [0.96, 0.96, 7.7, 9.3, 10.4], "log10_prefactor": 17.8}], "Me-amd*": [{"step": "Me-amd* → CH3NC(CH2)NCH3* + H*", "rev-vdW-DF2": [-0.18, 0.63, 7.6, 8.5, 9.1], "r²SCAN+rVV10": [-0.24, 0.64, 7.5, 8.4, 9.1], "optB88-vdW": [-0.06, 0.76, 6.3, 7.4, 8.2], "RPBE": [0.03, 0.82, 5.6, 6.9, 7.8], "bonds_at_the_saddle": "C–H 1.42 Å", "log10_prefactor": 14.1}, {"step": "Me-amd* → CH3NC(CH3)NCH2* + H*", "rev-vdW-DF2": [-0.33, 0.66, 7.1, 8.1, 8.8], "r²SCAN+rVV10": [-0.37, 0.66, 7.1, 8.1, 8.8], "optB88-vdW": [-0.25, 0.76, 6.0, 7.2, 8.1], "RPBE": [-0.38, 0.79, 5.7, 6.9, 7.8], "bonds_at_the_saddle": "C–H 1.46 Å", "log10_prefactor": 13.9}, {"step": "Me-amd* + N2H4* → HMe-amd* + NH2NH*", "values": "as above"}], "CO*": [{"step": "CO* → C* + O*", "rev-vdW-DF2": [-0.78, 1.51, -3.3, -0.5, 1.4], "r²SCAN+rVV10": [-0.95, 1.5, -3.2, -0.5, 1.4], "optB88-vdW": [-0.69, 1.59, -4.1, -1.3, 0.8], "RPBE": [-0.52, 1.73, -5.6, -2.5, -0.3], "bonds_at_the_saddle": "C–O 1.76 Å", "log10_prefactor": 12.7}, {"step": "CO* → CO(g)", "values": "as above"}]}, "the_precursor_alone": {"about": "One dose and purge of the precursor on the clean face at 400 °C, in rev-vdW-DF2's simulation.", "gases_given_off_less_taken_up_per_nm2": {"H2(g)": 23, "HCN(g)": 13, "CO(g)": 6.7, "Ru(Me-amd)2(CO)2(g)": -3.3}, "left_on_each_nm2": {"C2*": 6.0, "C*": 1.3, "CHC*": 0.058}, "one_of_its_routes": "Ru(Me-amd)2(CO)2(g) → Ru(s) + 4 HCN(g) + 2 CO(g) + 7 H2(g) + 2 C2*", "steps": [{"step": "Ru(Me-amd)2(CO)2(g) → Ru(Me-amd)2(CO)2*", "values": "as above"}, {"step": "Ru(Me-amd)2(CO)2* → Ru(Me-amd)2(CO)* + CO*", "values": "as above"}, {"step": "Ru(Me-amd)2(CO)* → Ru(Me-amd)2* + CO*", "values": "as above"}, {"step": "Ru(Me-amd)2* → Ru(CH3NC(CH3)NCH2)(Me-amd)* + H*", "values": "as above"}, {"step": "Ru(CH3NC(CH3)NCH2)(Me-amd)* → Ru(Me-amd)* + CH3NC(CH3)NCH2*", "values": "as above"}, {"step": "Ru(Me-amd)* → Ru(CH3NC(CH2)NCH3)* + H*", "values": "as above"}, {"step": "Ru(CH3NC(CH2)NCH3)* → Ru* + CH3NC(CH2)NCH3*", "values": "as above"}, {"step": "CH3NC(CH2)NCH3* → CH3NC(CH2)NCH2* + H*", "values": "as above"}, {"step": "CH3NC(CH2)NCH2* → CH3NC(CH2)NCH* + H*", "values": "as above"}, {"step": "CH3NC(CH3)NCH2* → CH3NC(CH3)NCH* + H*", "values": "as above"}, {"step": "CH3NC(CH2)NCH* → CH3NCCH2* + HCN*", "values": "as above"}, {"step": "CH3NC(CH3)NCH* → CH3CNCH3* + HCN*", "values": "as above"}, {"step": "CH3CNCH3* → CH3NCCH2* + H*", "values": "as above"}, {"step": "CH3NCCH2* → CH3NCCH* + H*", "times": "2", "values": "as above"}, {"step": "CH3NCCH* → CH2NCCH* + H*", "times": "2", "values": "as above"}, {"step": "CH2NCCH* → CHCNCH* + H*", "times": "2", "values": "as above"}, {"step": "CHCNCH* → CHNC* + CH*", "times": "2", "values": "as above"}, {"step": "CHNC* → CN* + CH*", "times": "2", "values": "as above"}, {"step": "CO* → CO(g)", "times": "2", "values": "as above"}, {"step": "CH* → C* + H*", "times": "2", "values": "as above"}, {"step": "CH* + C* → CHC*", "times": "2", "values": "as above"}, {"step": "CHC* → C2* + H*", "times": "2", "values": "as above"}, {"step": "CN* + H* → HCN*", "times": "2", "values": "as above"}, {"step": "HCN* → HCN(g)", "times": "4", "values": "as above"}, {"step": "2 H* → H2*, with no saddle by assumption", "times": "7", "values": "as above"}, {"step": "H2* → H2(g)", "times": "7", "values": "as above"}, {"step": "Ru* → Ru(s)", "values": "as above"}]}, "by_thermodynamics": {"about": "Each reactant's most favourable overall reaction by itself or with the film, whatever its rate, among the calculated solids and this network's gases, by rev-vdW-DF2's free energy at 300 °C.", "Ru(Me-amd)2(CO)2": {"reaction": "Ru(Me-amd)2(CO)2(g) → Ru(s) + 9/2 C(s) + CO2(g) + 2 N2(g) + 9/2 CH4(g)", "electronic energy, and free energy at 200, 300 and 400 °C with each gas at 1 bar, in eV": {"rev-vdW-DF2": [-3.36, -7.7, -8.5, -9.28], "r²SCAN+rVV10": [-3.4, -7.74, -8.54, -9.33], "optB88-vdW": [-3.38, -7.72, -8.52, -9.3], "RPBE": [-4.24, -8.58, -9.38, -10.17]}, "agreement": "The functionals agree on the sign at 300 °C, where they differ by up to 0.88 eV, or 10% of its mean size."}, "N2H4": {"reaction": "N2H4(g) → 2 H2(g) + N2(g)", "electronic energy, and free energy at 200, 300 and 400 °C with each gas at 1 bar, in eV": {"rev-vdW-DF2": [-0.21, -1.88, -2.13, -2.38], "r²SCAN+rVV10": [-0.06, -1.73, -1.98, -2.23], "optB88-vdW": [-0.34, -2.0, -2.25, -2.51], "RPBE": [-0.4, -2.07, -2.32, -2.57]}, "agreement": "The functionals agree on the sign at 300 °C, where they differ by up to 0.34 eV, or 16% of its mean size."}}, "decomposition_in_the_gas": {"method": "Single points in Gaussian bases in our DFT code, on PBE0-D3(BJ) structures, for the single steps that a search with the learned potential OrbMol-v2 found likeliest. Saddles have transition-state theory's rates, and bonds that break without one a ceiling, from rejoining at every collision. The rates are for 10 Pa of the vapour in 100 Pa of N2, and are forward ones alone, so less is lost where the products rejoin. Surfaces, chains and routes of several steps aren't counted, and can be far faster. Against 5 measured rates of silanes' and aluminium alkyls' eliminations at high pressure, the rates were off by a mean factor of 18.1 in ωB97M-V, 19.8 in PBE0-D3(BJ) and 86.0 in r²SCAN-D4. As free-energy barriers, in ωB97M-V, 8 differences between them of over 0.2 eV (0.68 on average) were 29% off, and 100% had the right sign. So ωB97M-V missed our pass mark (tenfold, with differences under 50% off and 85% right in sign). No transition metal's rate was checked, nor the slowing at low pressure. These rates aren't in the simulation.", "Ru(Me-amd)2(CO)2": {"fastest_at_400_°C": "Ru(Me-amd)2(CO)2 → Ru(Me-amd)2(CO) + CO", "log10 of a ceiling on the calculated channels' forward rate per second at 200, 300 and 400 °C": {"ωB97M-V": [0.5, 3.6, 5.7], "PBE0-D3(BJ)": [-1.7, 1.6, 4.0], "r²SCAN-D4": [-1.7, 2.1, 3.8], "ωB97M(2)": [-1.5, 2.0, 4.4], "CCSD(T)": [-0.5, 2.7, 5.0]}}, "N2H4": {"fastest_at_400_°C": "N2H4 → 2 NH2", "doubts": ["The total lacks N2H4 → NHNH + H2, which has no rate but may be faster."], "log10 of a ceiling on the calculated channels' forward rate per second at 200, 300 and 400 °C": {"ωB97M-V": [-16.7, -11.6, -8.0], "PBE0-D3(BJ)": [-16.1, -11.1, -7.6], "r²SCAN-D4": [-13.5, -9.0, -5.9], "ωB97M(2)": [-16.8, -11.7, -8.1], "CCSD(T)": [-15.6, -10.7, -7.3]}}}}, "simulated_growth": {"about": "Simulated every 25 °C. Growth is the metal's atoms a nm² in the last cycle, and counts from 0.15. It's unlimited, as in chemical vapour deposition, if it's over 30 or if a dose of the precursor by itself still deposits over a quarter as much after 200 to 1,900 s of it, on the shared steps, which lack any traps or routes that this cycle's add. That deposit may then still be changing, by tenfold or more. What one reactant deposits otherwise is named at about that share, and etching is a net loss of the metal. Such rates assume an endless supply of gas. Self-limited growth needn't be saturated, since the cycle may clear the residues that stop a reactant by itself. A window is where growth is self-limited, the metal's share of the deposit is within 9 at.% of the film's, the precursor doesn't go on depositing with its residues, and no foreign solid is named. One is named only if it's favoured at the end of every dose (in unlimited growth, of the precursor's), among the elements and the incomplete set of compounds, nearly all binary, that were calculated. The face also has to hold over one atom a nm² of each of its foreign elements, even if only in whole ligands, so a solid may be favoured within a window too. Of several, the one that gains most for each of its atoms is named, though another may be more stable. All four functionals put every checked deposition from a halide, a carbonyl or RuO4 too far uphill, by about half of its enthalpy's mean size, so a lack of growth, or etching, may be false even where they agree.", "doubt": "As the precursor lands, a ligand already lets go of much of its hold on the metal, so its binding includes that, and its first barriers aren't those of the whole molecule. Whether a search finds such a form is partly chance, and can make similar precursors' binding differ by over 2 eV. The precursor's carbon has no sink in the model's main runs, so any that stays shuts the face, and limits the growth by assumption. A lack of deposition by the precursor alone, or a window's upper end, is therefore no sign that it's stable. In the other limit, if its carbon can also become graphite with no barrier, which may be too easy, the precursor alone first goes on depositing at 125 °C in rev-vdW-DF2. Only bare C atoms and chains become graphite, so any other fragments can jam the face, and delay that by over 100 K.", "rev-vdW-DF2": {"outcomes": {"50 to 250 °C": "no growth of Ru, with solid C favoured", "275 °C": "self-limited growth, with solid C favoured", "300 to 650 °C": "self-limited growth"}, "°C": [100, 150, 200, 250, 300, 350, 400], "Ru in a cycle": [0.005, 0, 0, 0.15, 3.5, 2.6, 2.4], "Ru from the precursor alone, with no sink for its carbon": [0.015, 0, 0, 0, 0, 0, 0], "Ru from the precursor alone, if its residues can form solids, and its carbon graphite, with no barrier": [0.049, 1.7, 23, 120, 560, 2300, 7700], "still_changing_in_the_last_cycle": "100 °C", "C left in broken ligands by its first dose": [8.9, 9.7, 14, 15, 15, 14, 13], "at_250_°C_where_the_cycles_give_no_growth": {"left_on_each_nm2": {"N*": 8.6, "CHC*": 5.3, "C2*": 1.4, "C*": 0.55}, "most_limiting_step": "CH* + N* → HCN*, in the dose and purge of N2H4. Its barrier on the bare face is 2.01 eV. Made ten times faster both ways, it raises the growth a few cycles later from 0.15 to 3.6, the most of 42 tried that pile up no residue. Over the last 20 of 200 more cycles the mean growth is 3.6 with that haste, and 0.15 without."}}, "r²SCAN+rVV10": {"outcomes": {"50 to 250 °C": "no growth of Ru, with solid C favoured", "275 to 300 °C": "self-limited growth, with solid C favoured", "325 to 650 °C": "self-limited growth"}, "°C": [100, 150, 200, 250, 300, 350, 400], "Ru in a cycle": [0, 0, 0, 0.034, 3.2, 3.3, 2.6], "Ru from the precursor alone, with no sink for its carbon": [0, 0.011, 0, 0, 0, 0, 0], "Ru from the precursor alone, if its residues can form solids, and its carbon graphite, with no barrier": [0, 0.053, 2.1, 27, 94, 240, 2000], "C left in broken ligands by its first dose": [8.9, 8.8, 11, 14, 15, 15, 14], "at_250_°C_where_the_cycles_give_no_growth": {"left_on_each_nm2": {"N*": 8.6, "CHC*": 6.4, "H*": 1.3, "C2*": 0.67}, "most_limiting_step": "CH* + N* → HCN*, in the dose and purge of N2H4. Its barrier on the bare face is 2.12 eV. Made ten times faster both ways, it raises the growth a few cycles later from 0.034 to 1.4, the most of 42 tried that pile up no residue. Over the last 20 of 200 more cycles the mean growth is 1.4 with that haste, and 0.034 without."}}, "optB88-vdW": {"outcomes": {"50 to 250 °C": "no growth of Ru, with solid C favoured", "275 °C": "self-limited growth, with solid C favoured", "300 to 650 °C": "self-limited growth"}, "°C": [100, 150, 200, 250, 300, 350, 400], "Ru in a cycle": [0, 0, 0, 0.095, 3.6, 2.9, 2.7], "Ru from the precursor alone, with no sink for its carbon": [0.012, 0, 0, 0, 0, 0, 0], "Ru from the precursor alone, if its residues can form solids, and its carbon graphite, with no barrier": [0.063, 2.7, 32, 400, 3200, 17000, 55000], "C left in broken ligands by its first dose": [9.2, 11, 15, 15, 15, 14, 14], "at_250_°C_where_the_cycles_give_no_growth": {"left_on_each_nm2": {"N*": 8.4, "CHC*": 5.3, "C2*": 1.5, "C*": 0.44}, "most_limiting_step": "CH* + N* → HCN*, in the dose and purge of N2H4. Its barrier on the bare face is 1.98 eV. Made ten times faster both ways, it raises the growth a few cycles later from 0.095 to 3.6, the most of 41 tried that pile up no residue. Over the last 20 of 200 more cycles the mean growth is 3.6 with that haste, and 0.095 without."}}, "RPBE": {"outcomes": {"50 to 175 °C": "no growth of Ru, with solid C favoured", "200 to 650 °C": "no growth of Ru"}, "°C": [100, 150, 200, 250, 300, 350, 400], "Ru in a cycle": [0, 0, 0, 0, 0, 0.016, 0.026], "Ru from the precursor alone, with no sink for its carbon": [0, 0.0063, 0, 0, 0, 0, 0], "Ru from the precursor alone, if its residues can form solids, and its carbon graphite, with no barrier": [0, 0.0067, 0, 0, 0, 0, 0], "C left in broken ligands by its first dose": [4.0, 4.0, 4.7, 4.1, 3.3, 2.6, 1.8], "at_400_°C_where_the_cycles_give_no_growth": {"left_on_each_nm2": {"N*": 4.1, "C*": 2.0}, "most_limiting_step": "HCN* → HCN(g), in the dose and purge of N2H4. Its barrier on the bare face is 1.60 eV. Made ten times faster both ways, it raises the growth a few cycles later from 0.026 to 0.082, the most of 47 tried that pile up no residue. Over the last 20 of 200 more cycles the mean growth is 0.082 with that haste, and 0.026 without."}}, "rev-vdW-DF2, if every adsorbate crowds every other": {"50 to 275 °C": "no growth of Ru, with solid C favoured", "300 to 325 °C": "self-limited growth, with solid C favoured", "350 to 650 °C": "self-limited growth"}}, "one_simulated_cycle": {"about": "Cycle 3 of rev-vdW-DF2's simulation at 350 °C, on each nm². Only the largest amounts are given.", "doses": [{"dose": "Ru(Me-amd)2(CO)2", "gases_given_off_less_taken_up": {"H2(g)": 18, "HCN(g)": 11, "CO(g)": 5.2, "Ru(Me-amd)2(CO)2(g)": -2.6, "N2(g)": 0.42}, "left_after_its_purge": {"C2*": 5.8, "N*": 5.5, "C*": 1.2, "CHC*": 0.37}}, {"dose": "N2H4", "gases_given_off_less_taken_up": {"H2(g)": 25000, "N2H4(g)": -12000, "N2(g)": 12000, "HCN(g)": 9.4}, "left_after_its_purge": {"N*": 6.9, "C*": 3.8, "CN*": 0.38}}]}, "simulated_window_up_to_400_°C": {"rev-vdW-DF2": "300 to 400 °C", "r²SCAN+rVV10": "325 to 400 °C", "optB88-vdW": "300 to 400 °C", "RPBE": "none", "agreement": "The functionals disagree on whether there is one.", "rev-vdW-DF2, if every adsorbate crowds every other": "350 to 400 °C", "what the precursor's own deposition leaves of each window if its carbon can also become graphite with no barrier": {"rev-vdW-DF2": "none", "r²SCAN+rVV10": "none", "optB88-vdW": "none"}, "caveat": "Within rev-vdW-DF2's window, a long dose of the precursor by itself favours solid C. It might go on decomposing on that solid, which the model can't show, so a real window may end far lower.", "solids_within_a_cycle": "At 350 °C rev-vdW-DF2 favours solid C after Ru(Me-amd)2(CO)2, by 0.79 eV an atom. The model keeps such atoms on top, for another dose to remove, so a real film may be less pure, or that solid.", "self-limited growth, without the window's other conditions": {"rev-vdW-DF2": "275 to 400 °C", "r²SCAN+rVV10": "275 to 400 °C", "optB88-vdW": "275 to 400 °C", "RPBE": "none"}}}